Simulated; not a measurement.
{"formula": "NaBH4", "space_group": "P4_2/nmc", "property": "relaxed structure and ground state", "method": {"name": "revPBE+D3", "program": "dft", "in_general": "The crystal is relaxed with density functional theory in a plane-wave PAW code, using revPBE+D3, with spin. That is revPBE, a GGA functional, with the D3(BJ) correction for dispersion forces. DFT starts from a learned potential's guess (PET-MAD or PET-OMat) where that lies near the starting structure, and from the starting structure too where the guess goes far. A few collinear magnetic orders are tried wherever a moment survives, and the relaxation keeps the starting symmetry unless such an order lowers it. All this is at 0 K, for perfectly ordered crystals, without zero-point energy, spin–orbit coupling or a Hubbard U.", "caveats": ["At room temperature it is cubic, with its BH₄ ions oriented at random. This is the ordered tetragonal form that it takes when cold."]}, "structure": {"origin_choice": 2, "cell": {"a": 4.226, "c": 5.761}, "sites": [["Na", "2a", 0.75, 0.25, 0.75], ["B", "2b", 0.75, 0.25, 0.25], ["H", "8g", 0.25, 0.5134, 0.6285]], "relaxed_in": "revPBE+D3", "starting_structure": "a calculated one from the Materials Project", "before_relaxation": {"space_group": "P4_2/nmc", "origin_choice": 2, "cell": {"a": 4.276, "c": 5.799}, "sites": [["Na", "2a", 0.75, 0.25, 0.75], ["B", "2b", 0.75, 0.25, 0.25], ["H", "8g", 0.25, 0.5168, 0.6293]]}}, "values": {"volume_Å3_per_atom": 8.57, "density_g_per_cm3": 1.22, "formation_energy_eV_per_atom": -0.345, "band_gap_eV": 6.48, "least_direct_gap_eV": 6.53, "magnetic_order": "none"}, "notes_on_the_results": {"notes": ["Relaxed NaBH₄: space group P4_2/nmc, 12 atoms in the primitive cell, 8.57 Å³ per atom, 1.22 g/cm³", "Neighbours: Na has 12 H (4 at 2.40 and 8 at 2.49 Å). B has 4 H at 1.22 Å. H has 1 B at 1.22 Å and 3 Na (1 at 2.40 and 2 at 2.49 Å).", "Formation energy: −0.345 eV per atom, from bcc Na (space group Im-3m), α-rhombohedral B (space group R-3m) and H₂ molecules.", "Magnetism: no moments survive from a start with parallel spins.", "Band gap (revPBE+D3): 6.48 eV, indirect, from Γ to a point near k = (0, 0, 0.21). At their nearest, the two edges' k-points lie 0.23 Å⁻¹ apart. The least direct gap is 6.53 eV, at a point near k = (0, 0, 0.16). Here k is in the reciprocal axes of the conventional cell."]}, "run_times": {"this_calculation": ["revPBE+D3 single point (12 atoms, 96 k-points, spin-polarised): 4 s on 4 vCPUs (AMD EPYC).", "revPBE+D3 relaxation, 2 runs (12 atoms): 5 s (392 k-points, 2 steps) and 6 s (96 k-points, 7 steps) on 4 vCPUs (AMD EPYC).", "revPBE+D3 single point with band energies, 2 runs (12 atoms, 96 k-points): 4 s (bands at 20 k-points) and 5 s (bands at 79 k-points) on 4 vCPUs (AMD EPYC).", "s-dftd3, D3 dispersion energies at several volumes (12 atoms): 2 s on 4 vCPUs (AMD EPYC).", "Together these used 1.7 vCPU-minutes."]}}